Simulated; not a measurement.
{"formula": "TaCrIr2", "space_group": "P4/mmm", "property": "magnetic ground state among collinear orders", "method": {"name": "r²SCAN", "program": "dft", "known_error": "On metals of V to Ni other than oxides and halides in our tests, it told rightly whether a magnet has a net moment or is an antiferromagnet in 82 of 96, made strong magnets' net moments 14% too large on average, and gave moments to 13 of 22 that have no magnetic order. Its competing phases and elements may have used any of our builds. Put on one zero, their energies agreed within 0.13 meV per atom in nine of ten, but about one magnetic run in fifty ended in another state."}, "notes": ["The moments are spins alone, and a site's is that within a sphere whose radius is about 0.4 of its atom's shortest bond.", "The values with spin–orbit coupling rest on a further run, with no atom moved and the spins started along c. All the others leave it out.", "r²SCAN puts the magnetic metals Cr, Fe and Co too low in energy beside many of their compounds, so one that has been made can seem unstable, most of all where that element is among its competing phases.", "Plain r²SCAN's moments in the antiferromagnetic metals that we tested were about right where the measured ones are large, but 1 to 2 μB too high where those are about 2 μB or less. Plain r²SCAN also gives moments, small or large, to many metals that have no magnetic order."], "caution": "Some of these results are doubtful; see the notes after them.", "structure": {"cell": {"a": 4, "c": 3.71}, "sites": [["Ta", "1a", 0, 0, 0], ["Cr", "1c", 0.5, 0.5, 0], ["Ir", "2e", 0, 0.5, 0.5]], "relaxed_in": "r²SCAN", "starting_structure": "a calculated one from the Alexandria database"}, "values": {"magnetic_order": "antiferromagnetic", "kind_of_order_is_decided_in_this_method": true, "net_moment_μB_per_formula_unit": 0.0, "site_moments_μB": {"Cr": [2.86, -2.86]}, "with_spin_orbit": {"sizes_of_spin_moments_μB": {"Cr": 2.84}}, "without_it_on_the_same_k_points": {"sizes_of_spin_moments_μB": {"Cr": 2.86}}, "list_of_orders": [{"order": "the ground state's order (spins opposed in none of the Cr–Cr pairs at 3.71 Å and half at 4.00 Å)", "energy_meV_per_magnetic_atom": -71}, {"order": "spins opposed in all of the Cr–Cr pairs at 3.71 Å and all at 4.00 Å", "energy_meV_per_magnetic_atom": -37}, {"order": "parallel spins", "energy_meV_per_magnetic_atom": 0}, {"order": "spins opposed in all of the Cr–Cr pairs at 3.71 Å and half at 4.00 Å", "energy_meV_per_magnetic_atom": 36}]}, "ground_state": {"method": "r²SCAN", "program": "dft", "energy_above_hull_meV_per_atom": 6}, "notes_on_the_results": {"notes": ["By their coarse meshes of k-points, the list's energies can be several meV off.", "Spins are parallel out to 3.71 Å, and opposed in half of the Cr–Cr pairs at 4.00 Å and in half at 5.46 Å. The spins form alternating (100) layers, 4.0 Å apart.", "This is the lowest state found from seven collinear starts. The list's distances and energies, per Cr, are from rougher runs with fewer k-points, on the structure relaxed from parallel spins. With the two compared states relaxed and with the full k-points, this state lies 75 meV per Cr below parallel spins. The list leaves out further states, from +73 up.", "In its magnetic order, a distortion strains the crystal by up to 0.4%, which is averaged out in the structure that is given."]}}